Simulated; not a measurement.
{"formula": "SrMg2Ga2N4", "space_group": "Cm", "property": "elastic stiffness", "method": {"name": "r²SCAN, from the stresses under strains of about 1% with the atoms relaxed, at 0 K", "program": "dft", "known_error": "In our tests of r²SCAN on semiconductors and insulators without moments, the bulk modulus was typically 6% from the measured one (167 crystals), and the shear modulus 4%, mostly too high (57)."}, "notes": ["The constants are the independent ones, in Voigt's notation, with x along a and y in the plane of a and b.", "The first three moduli are a polycrystal's, as Hill's means of Reuss's and Voigt's bounds, and they give the sound speeds and the Debye temperature. The hydrostatic bulk modulus is a single crystal's, in the limit of zero pressure. The minimum conductivity is Cahill's estimate of what vibrations alone would carry in the same solid fully disordered, at high temperature, and isn't the crystal's.", "An elastically stable crystal can still have unstable vibrations.", "The remaining notes are on the crystal's structure and ground state.", "The gap in r²SCAN is typically 20 to 30% too narrow, by our tests."], "structure": {"cell": {"a": 11.745, "b": 3.339, "c": 8.31, "beta": 134.86}, "sites": [["Sr", "2a", 0, 0, 0], ["Mg", "2a", 0.1823, 0, 0.5488], ["Mg", "2a", 0.6424, 0, 0.8178], ["Ga", "2a", 0.3727, 0, 0.1779], ["Ga", "2a", 0.8181, 0, 0.4563], ["N", "2a", 0.2605, 0, 0.8577], ["N", "2a", 0.4048, 0, 0.6373], ["N", "2a", 0.5976, 0, 0.3474], ["N", "2a", 0.785, 0, 0.1925]], "relaxed_in": "r²SCAN", "starting_structure": "a calculated one from the Materials Project"}, "values": {"bulk_modulus_GPa": 129, "shear_modulus_GPa": 74.5, "young_modulus_GPa": 187, "poisson_ratio": 0.26, "elastically_stable": true, "elastic_constants_GPa": {"C11": 208, "C12": 68.2, "C13": 103, "C22": 264, "C23": 70.6, "C33": 209, "C44": 68.7, "C55": 95.3, "C66": 71.3, "C15": -6.7, "C25": -0.1, "C35": 2.2, "C46": -1.8}, "density_g_per_cm3": 4.77, "hydrostatic_bulk_modulus_GPa": 129, "bulk_modulus_bounds_GPa": [129, 129], "shear_modulus_bounds_GPa": [72.6, 76.4], "universal_anisotropy_index": 0.26, "bulk_over_shear_modulus": 1.74, "young_moduli_along_x_y_z_GPa": [152, 233, 152], "linear_compressibilities_along_x_y_z_per_TPa": [2.72, 2.37, 2.65], "longitudinal_sound_speed_km_per_s": 6.92, "transverse_sound_speed_km_per_s": 3.95, "mean_sound_speed_km_per_s": 4.39, "debye_temperature_K": 558, "minimum_lattice_thermal_conductivity_W_per_m_K": 1.5}, "measured": ["Measured on SrMg2Ga2N4 (tetragonal, I4/m): density 4.77 g/cm³ (173 K, calculated from X-ray cell)."], "ground_state": {"method": "r²SCAN", "program": "dft", "energy_above_hull_meV_per_atom": 0, "magnetic_order": "none"}, "run_times": {"this_property": ["r²SCAN relaxation in a fixed cell for the elastic constants, 5 runs (9 atoms, 160 k-points): from 8 s (1 step) to 35 s (4 steps) on 4 vCPUs, summing to 1.9 min.", "r²SCAN relaxation in a fixed cell for the elastic constants, 4 runs (9 atoms, 160 k-points): from 10 s (5 steps) to 19 s (4 steps) on 16 vCPUs, summing to 54 s.", "Together these used 22 vCPU-minutes."]}}